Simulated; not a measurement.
{"formula": "K2TcF6", "space_group": "P-3m1", "property": "Bader charges", "method": {"name": "r²SCAN, with Bader's analysis of the density", "program": "our DFT code", "known_error": "In our tests on over 100 crystals, our DFT code's and VASP's mean charges of an element differed by 0.01 e in the median, and by about 0.3 e at most, in perchlorates, where our DFT code's match a calculation with all the electrons."}, "notes": ["A Bader charge is not an oxidation state: in a salt it's usually smaller, and in an alloy it also counts how the atoms share the space.", "Our own script averages the atoms' charges, and gives any maximum of the density on a bond between two like atoms of a non-metal or metalloid to those atoms.", "The remaining notes are on the crystal's structure and ground state.", "r²SCAN can choose the wrong magnetic order, or give one to a crystal that really has none."], "caution": "The crystal's structure or ground state is in some doubt; see the notes after the results.", "values": {"mean_charges_e": {"K": 0.92, "Tc": 2.39, "F": -0.7}, "mean_basin_volumes_Å3": {"K": 18.4, "Tc": 10.4, "F": 14.3}}, "structure": {"cell": {"a": 5.792, "c": 4.582}, "sites": [["K", "2d", "1/3", "2/3", 0.2934], ["Tc", "1a", 0, 0, 0], ["F", "6i", 0.1625, 0.8375, 0.7696]], "relaxed_in": "r²SCAN", "starting_structure": "a measured one from the Crystallography Open Database"}, "ground_state": {"method": "r²SCAN", "program": "our DFT code", "energy_above_hull_meV_per_atom": 0, "magnetic_order": "antiferromagnetic"}, "notes_on_the_results": {"notes": ["The remaining notes are on the crystal's structure and ground state.", "Without a U, the gap in r²SCAN of a compound with moments on an open d shell can be several times too narrow."]}, "run_times": {"this_property": ["Our DFT code, r²SCAN single point with Bader charges (18 atoms, 192 k-points, spin-polarised): 32 s on 16 vCPUs (AMD EPYC)."]}}